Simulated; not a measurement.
{"series": "Scattering at the faces of CuAl2 (θ phase), with half of a further layer, as a strip between two straight steps", "what_changes": "the face", "about": "These values are gathered from the members' own records, and the series may have further members that aren't given here. A pair of members is compared in the methods that have both. The methods disagree on it if two put it in opposite orders, each by more than any stated margin, and it's otherwise too close to tell if one is within that margin. Signs are counted likewise. A percentage is null where the mean size is within the margin. Agreement between methods doesn't show that they're right.", "quantities": [{"quantity": "drift_lost", "methods_and_checks": ["Plane-wave PAW DFT in the DFT code gave the probabilities with which the face reflects each Bloch state at the Fermi level of a half-infinite crystal into each other one. Boltzmann's equation then gave what that costs a current along the face, with the crystal's own band velocities and one mean free path for all states. Nothing is fitted. Structures were relaxed in r²SCAN (with rVV10 under a sheet), in cells about 1 nm wide, but for steps and ordered layers. A learned potential first relaxed any defects and roughness, and annealed or melted any cover that was laid at random, which may have ordered. All methods share those structures. Faces and their endings were chosen by their geometry, and not by their energies. drift_lost is 0 for a face that keeps every electron's velocity along it, and 1 for a diffuse one, and it passes 1 where electrons are turned back. One minus it is the specularity that gives a thick film the same resistivity under Fuchs' boundary condition on this crystal's own Fermi surface. That isn't the one that the free-electron formula would fit, nor the share that keeps its wavevector. The added resistivity times the thickness is for one such face on a film that is much thicker than the mean free path, and doesn't depend on that path. Both are means over the current's directions in the face, unless one is named. A point defect's cross-section is the rise in drift_lost over the flat bare face's, times the area for each defect. The atoms are frozen. Left out are roughness on scales beyond the cell, any conduction by surface states or by a covering layer itself, collisions while an electron lingers at the face, and a thin film's own quantised bands. This method missed its lab check. The main method differed from 14 measured rises in resistivity of thin single-crystal films, of 6 elemental metals, by a factor of 1.8 on average (all too low), with a guessed roughness or cover and the other face diffuse. In the one magnet it was over fourfold too low. It differed from 12 measured effects of covering or roughening a face by a factor of 2.0 on average, and on differences between one metal's covers did hardly better than predicting none. Nearly all of those measurements are from one laboratory. No compound has a firm check. Earlier calculations of scattering at faces missed too. For adsorbates in eight small cells, a cutoff of 570 eV, a thicker slab and a denser self-consistent mesh each moved drift_lost by at most 1.5%, four times the summed k-points by at most 3% (but one bare face's by 7%), and a deeper and finer relaxation by at most 6%. Cells 1.5 times as wide moved it by at most 3% for four rough faces and by +13% for an oxidised one, and raised four lone adsorbates' cross-sections by 0 to 23%. A smearing of 0.2 eV can itself change a face's reflections. Quantum wave packets, in tight-binding models fitted to DFT, were run on wide unrelaxed films 4 to 10 nm thick, with a lifetime of 15 fs. Their rise over the bulk's resistivity was the following multiple of this model's for the same finite film: 1.07 to 1.4 for rough Cu(111) and Cu(100), 1.4 to 1.6 for rough Rh(111), 1.6 to 2.4 for rough Mo(100), 0.8 to 0.9 for flat Cu(111), 1.2 to 1.3 for flat Rh(111), and 1.6 to 1.9 for flat Mo(100). On flat Cu(100) they gave a rise of 2 to 4%, where this model gives under 0.5%."], "members": [{"member": "CuAl2(110), ending in Al that lies 1.35 Å above the next layer, of Al (cut 1)", "note": "A whole layer of the conductor is 4.24 Å thick. Its steps are about 12.7 Å apart.", "r²SCAN": 0.803, "PBEsol": 0.804, "LAK": 0.814}, {"member": "CuAl2(100), ending in Al that lies 1.09 Å above the next layer, of Al", "note": "A whole layer of the conductor is 3.0 Å thick. Its steps are about 12.0 Å apart. In this cell the flat bare face is reconstructed, with its outermost atoms 0.30 Å rms off the crystal's period. It may differ in another cell or when warm.", "r²SCAN": 0.801, "PBEsol": 0.791, "LAK": 0.805}, {"member": "CuAl2(001), ending in Al", "note": "A whole layer of the conductor is 2.4 Å thick. Its steps are about 12.0 Å apart.", "r²SCAN": 0.689, "PBEsol": 0.668, "LAK": 0.693}], "agreement": {"margin": 0.02, "all methods": {"on_each_member's_sign": {"agree": 3, "disagree": 0}, "on_each_pair's_order": {"agree": 2, "disagree": 0, "too_close_to_tell": 1}}, "PBEsol against r²SCAN": {"on_each_member's_sign": {"agree": 3, "disagree": 0}, "on_each_pair's_order": {"agree": 2, "disagree": 0, "too_close_to_tell": 1}, "mean_difference": -0.01, "mean_absolute_difference_as_percent_of_the_mean_size": 1.4, "mean_absolute_difference_in_changes_between_members_as_percent_of_their_mean_size": 19.3}, "LAK against r²SCAN": {"on_each_member's_sign": {"agree": 3, "disagree": 0}, "on_each_pair's_order": {"agree": 2, "disagree": 0, "too_close_to_tell": 1}, "mean_difference": 0.00633, "mean_absolute_difference_as_percent_of_the_mean_size": 0.8, "mean_absolute_difference_in_changes_between_members_as_percent_of_their_mean_size": 6.1}}}, {"quantity": "one face's added resistivity times the film's thickness, in µΩ cm nm", "methods_and_checks": ["Plane-wave PAW DFT in the DFT code gave the probabilities with which the face reflects each Bloch state at the Fermi level of a half-infinite crystal into each other one. Boltzmann's equation then gave what that costs a current along the face, with the crystal's own band velocities and one mean free path for all states. Nothing is fitted. Structures were relaxed in r²SCAN (with rVV10 under a sheet), in cells about 1 nm wide, but for steps and ordered layers. A learned potential first relaxed any defects and roughness, and annealed or melted any cover that was laid at random, which may have ordered. All methods share those structures. Faces and their endings were chosen by their geometry, and not by their energies. drift_lost is 0 for a face that keeps every electron's velocity along it, and 1 for a diffuse one, and it passes 1 where electrons are turned back. One minus it is the specularity that gives a thick film the same resistivity under Fuchs' boundary condition on this crystal's own Fermi surface. That isn't the one that the free-electron formula would fit, nor the share that keeps its wavevector. The added resistivity times the thickness is for one such face on a film that is much thicker than the mean free path, and doesn't depend on that path. Both are means over the current's directions in the face, unless one is named. A point defect's cross-section is the rise in drift_lost over the flat bare face's, times the area for each defect. The atoms are frozen. Left out are roughness on scales beyond the cell, any conduction by surface states or by a covering layer itself, collisions while an electron lingers at the face, and a thin film's own quantised bands. This method missed its lab check. The main method differed from 14 measured rises in resistivity of thin single-crystal films, of 6 elemental metals, by a factor of 1.8 on average (all too low), with a guessed roughness or cover and the other face diffuse. In the one magnet it was over fourfold too low. It differed from 12 measured effects of covering or roughening a face by a factor of 2.0 on average, and on differences between one metal's covers did hardly better than predicting none. Nearly all of those measurements are from one laboratory. No compound has a firm check. Earlier calculations of scattering at faces missed too. For adsorbates in eight small cells, a cutoff of 570 eV, a thicker slab and a denser self-consistent mesh each moved drift_lost by at most 1.5%, four times the summed k-points by at most 3% (but one bare face's by 7%), and a deeper and finer relaxation by at most 6%. Cells 1.5 times as wide moved it by at most 3% for four rough faces and by +13% for an oxidised one, and raised four lone adsorbates' cross-sections by 0 to 23%. A smearing of 0.2 eV can itself change a face's reflections. Quantum wave packets, in tight-binding models fitted to DFT, were run on wide unrelaxed films 4 to 10 nm thick, with a lifetime of 15 fs. Their rise over the bulk's resistivity was the following multiple of this model's for the same finite film: 1.07 to 1.4 for rough Cu(111) and Cu(100), 1.4 to 1.6 for rough Rh(111), 1.6 to 2.4 for rough Mo(100), 0.8 to 0.9 for flat Cu(111), 1.2 to 1.3 for flat Rh(111), and 1.6 to 1.9 for flat Mo(100). On flat Cu(100) they gave a rise of 2 to 4%, where this model gives under 0.5%."], "members": [{"member": "CuAl2(110), ending in Al that lies 1.35 Å above the next layer, of Al (cut 1)", "note": "A whole layer of the conductor is 4.24 Å thick. Its steps are about 12.7 Å apart.", "r²SCAN": 10.52, "PBEsol": 10.03, "LAK": 10.94}, {"member": "CuAl2(100), ending in Al that lies 1.09 Å above the next layer, of Al", "note": "A whole layer of the conductor is 3.0 Å thick. Its steps are about 12.0 Å apart. In this cell the flat bare face is reconstructed, with its outermost atoms 0.30 Å rms off the crystal's period. It may differ in another cell or when warm.", "r²SCAN": 11.68, "PBEsol": 11.18, "LAK": 11.98}, {"member": "CuAl2(001), ending in Al", "note": "A whole layer of the conductor is 2.4 Å thick. Its steps are about 12.0 Å apart.", "r²SCAN": 13.7, "PBEsol": 12.67, "LAK": 14.02}], "agreement": {"margin": 0.3, "all methods": {"on_each_member's_sign": {"agree": 3, "disagree": 0}, "on_each_pair's_order": {"agree": 3, "disagree": 0}}, "PBEsol against r²SCAN": {"on_each_member's_sign": {"agree": 3, "disagree": 0}, "on_each_pair's_order": {"agree": 3, "disagree": 0}, "mean_difference": -0.673, "mean_absolute_difference_as_percent_of_the_mean_size": 5.6, "mean_absolute_difference_in_changes_between_members_as_percent_of_their_mean_size": 17.0}, "LAK against r²SCAN": {"on_each_member's_sign": {"agree": 3, "disagree": 0}, "on_each_pair's_order": {"agree": 3, "disagree": 0}, "mean_difference": 0.347, "mean_absolute_difference_as_percent_of_the_mean_size": 2.9, "mean_absolute_difference_in_changes_between_members_as_percent_of_their_mean_size": 3.8}}}]}